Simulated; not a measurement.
{"formula": "KLa2CuSe4", "space_group": "Cmcm", "property": "effective masses", "method": {"name": "r²SCAN+rVV10 without spin–orbit coupling or phonons, as the bare bands' conductivity masses, averaged over each edge's carriers at 300 K", "program": "The DFT code and BoltzTraP2 26.3.1", "known_error": "In our tests against HSE06 with spin–orbit coupling, r²SCAN's mean masses were 8% off for the electrons of 12 semiconductors and 13% off for the holes of nine, which were mostly too light."}, "notes": ["A carrier's mass is the harmonic mean over directions.", "The distance to the next band is the least at one k-point, among the states within 0.1 eV of the edge.", "Coordinates of k are in the reciprocal axes of the conventional cell.", "The remaining notes are on the crystal's structure and ground state.", "r²SCAN+rVV10 puts Cu's and Ag's filled d levels too high, so such a compound's gap is typically 0.6 to 1.1 eV too narrow, and can close."], "structure": {"cell": {"a": 4.267, "b": 14.525, "c": 14.644}, "sites": [["K", "4c", 0, 0.1075, 0.25], ["La", "8f", 0, 0.3648, 0.0627], ["Cu", "4c", 0, 0.8403, 0.25], ["Se", "4a", 0, 0, 0], ["Se", "4c", 0, 0.4336, 0.25], ["Se", "8f", 0, 0.2657, 0.6187]], "relaxed_in": "r²SCAN+rVV10", "starting_structure": "a calculated one, made by putting other elements into a structure from the Materials Project or the Crystallography Open Database and relaxing it with the learned potential PET-OMat"}, "values": {"electron_mass_mₑ": 0.75, "electron_masses_by_direction_mₑ": {"along a": 0.39, "along b": 0.94, "along c": 2.7}, "electron_density_of_states_mass_mₑ": 0.98, "effective_density_of_conduction_states_at_300_K_per_cm3": 2.4e+19, "conduction_bottom_at": "zone-boundary point k = (0, 1, 0)", "distance_to_the_next_conduction_band_eV": 0.0, "hole_mass_mₑ": 1.3, "hole_masses_by_direction_mₑ": {"along a": 0.58, "along c": 2.2, "along b": 10}, "hole_density_of_states_mass_mₑ": 1.9, "effective_density_of_valence_states_at_300_K_per_cm3": 6.4e+19, "valence_top_at": "Γ", "distance_to_the_next_valence_band_eV": 0.01}, "ground_state": {"method": "r²SCAN+rVV10", "program": "dft", "energy_above_hull_meV_per_atom": 7, "magnetic_order": "none"}, "run_times": {"this_property": ["r²SCAN+rVV10 single point with band energies, 6 runs (16 atoms, 24 k-points): from 8 s (bands at 40 k-points) to 65 s (bands at 320 k-points) on 16 vCPUs, summing to 3.6 min.", "BoltzTraP2, band interpolation and Boltzmann transport (16 atoms, 7 bands, 467 irreducible k-points): 19 s on 4 vCPUs (AMD EPYC).", "Together these used 59 vCPU-minutes."]}}